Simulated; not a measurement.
{"formula": "Ni2InSeS2", "space_group": "Cc", "property": "band gap and magnetic moments under pressure", "method": {"name": "r²SCAN, from cells of slightly less and more volume with the shape and atoms relaxed, at 0 K", "program": "dft", "known_error": "In our tests of r²SCAN on nine mostly stiff crystals without moments, the gap's dE/d ln V was on average 1.0 eV from the measured one and its dE/dP 7 meV per GPa, though a soft crystal's error per GPa can be many times that, and those tests say nothing of a magnet's slopes."}, "notes": ["The remaining notes are on the crystal's structure and ground state.", "r²SCAN's large moments can open a gap in a chalcogenide or pnictide of Fe, Co or Ni that is really a metal, as FeSe is, though a real gap may also be over twice as wide.", "r²SCAN can choose the wrong magnetic order, or give one to a crystal that really has none."], "caution": "The crystal's structure or ground state is in some doubt; see the notes after the results.", "values": {"gap_slope_with_pressure_meV_per_GPa": -35.3, "gap_slope_with_log_volume_eV": 2.2, "least_direct_gap_slope_with_log_volume_eV": 2.11, "log_moment_slope_with_log_volume": 1.49, "hydrostatic_bulk_modulus_GPa": 62.3}, "structure": {"cell": {"a": 6.683, "b": 11.584, "c": 6.551, "beta": 106.7}, "sites": [["Ni", "4a", 0, 0.0901, 0], ["Ni", "4a", 0.0003, 0.2535, 0.4513], ["In", "4a", 0.497, 0.0911, 0.4771], ["Se", "4a", 0.4012, 0.4114, 0.1204], ["S", "4a", 0.3527, 0.0966, 0.0764], ["S", "4a", 0.3421, 0.2629, 0.6039]], "relaxed_in": "r²SCAN", "starting_structure": "a calculated one from the Open Quantum Materials Database"}, "ground_state": {"method": "r²SCAN", "program": "dft", "energy_above_hull_meV_per_atom": 88, "band_gap_eV": 0.09, "magnetic_order": "antiferromagnetic"}, "notes_on_the_results": {"notes": ["With 1% less and more volume (steps of 0.01 in ln V), and the shape and atoms relaxed, in the same magnetic order, the pressure changes by +0.63 and −0.61 GPa, which is a bulk modulus of 62.3 GPa. Each 1% of volume changes a by 0.26%, b by 0.33% and c by 0.48%, and the angles too.", "The r²SCAN gap changes by −22 meV when squeezed and by +22 meV when stretched, so dE/d ln V is 2.20 eV and dE/dP is −35.3 meV per GPa.", "The least direct gap changes by −21 meV when squeezed and by +21 meV when stretched, so its dE/d ln V is 2.11 eV and its dE/dP is −33.9 meV per GPa.", "The integral of the spin density's size, which is 0.42 μB per atom, changes by −1.54% when squeezed and by +1.43% when stretched, so d ln m/d ln V is 1.49.", "The remaining notes are on the crystal's structure and ground state.", "Against the structure on which the magnetic orders were first compared, the lowest one's relaxation strains the crystal by up to 1.5% and shifts atoms by up to 0.15 Å."]}, "run_times": {"this_property": ["r²SCAN relaxation in a fixed cell, 7 runs (12 atoms, 192 k-points, spin-polarised): from 34 s (1 step) to 3.6 min (4 steps) on 16 vCPUs, summing to 15 min.", "r²SCAN single point with band energies, 3 runs (12 atoms, 192 k-points, spin-polarised): from 1.7 min to 2.5 min (both of those: bands at 262 k-points) on 16 vCPUs (Intel Xeon), summing to 6.5 min.", "Together these used 5.8 vCPU-hours."]}}